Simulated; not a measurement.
{"step": "Hf(NH)I4* → HfI4* + NH*", "face": "HfN(100)", "about": "Part of a network of reactions for the thermal atomic layer deposition of HfN on itself. The slab was cut from the crystal at rev-vdW-DF2's lattice (a = 4.529 Å), and is 6.9 Å thick, with its lowest 50% of atoms held and Hf and N outermost. In rev-vdW-DF2 it had the lowest surface energy of 6 endings with the film's own formula, of 6 low-index faces that aren't polar, each in its smallest cell. In rev-vdW-DF2's tests of this slab with Cl, CO and an adatom, a finer k-mesh than the energies' moved an energy of adsorption by up to 0.02 eV (1.1%), a wider cell (where the site was the same) by 0.01 eV (0.6%), and more held layers by 0.07 eV (3.0%), where the percentages are of those energies' mean size. Its low work function can bring the program's warning of density in the vacuum, but 7.5 Å more vacuum moved the energies of NH₃, NH₂ and Br by at most 0.001 eV (0.1% of their binding). Vibrations are taken on a rigid slab, so by the reduced mass the stretch of a bond to one of its N, other than H's, can be a quarter or more too low.", "method": "Plane-wave PAW DFT in our DFT code. rev-vdW-DF2 made the structures and vibrations, from starts that learned potentials proposed, and r²SCAN+rVV10, optB88-vdW and RPBE are single points on those structures. optB88-vdW is close kin to rev-vdW-DF2, so their agreement shows little, and RPBE has no dispersion, so it binds large fragments too weakly. A star marks what is adsorbed. Each fragment is alone in its cell on a clean face, where a film that grows is crowded and rough. Energies are electronic, with no zero-point energy unless they say so. The slab is Hf40N40, with its lowest 40 atoms held, in a cell of 1.03 nm² by 25 Å, with a dipole correction. Its k-mesh is 2×2 shifted for structures and 3×3 for energies, which are extrapolated from a Gaussian smearing of 0.2 eV. Each energy had a search for lower electronic states. rev-vdW-DF2's also tested for a magnet, and the other methods have spin only where it found one. Wavenumbers are with the slab held still, so by the reduced mass the stretch of a bond to one of its atoms is too low, by up to about half where that atom is much the lighter. Reactants and products are each at their lowest found, and apart, from runs that aren't among those timed here. For a metal complex that any cycle doses, a whole silane, H2, O2, O3 and N2O, that is only among the forms in which it lands from the gas. Atoms count as bonded within 1.22 times the sum of their covalent radii plus 0.1 Å, and hollows of different stacking aren't told apart.", "search": "The learned potential PET-MAD began 18 scans and 40 guesses with the bonds half made, and refined the lowest, which it also tried at 24 other places. Another learned potential climbed from 32 copies of the lowest tops. DFT tried 1 of the lowest paths, and a lower one may exist. Moves between sites and conformers are taken to be faster than the step. One calculator jumped between all these structures, which is the likely cause of any warning on its trajectory's energy.", "known_errors": ["Against 15 barriers of small molecules on Ru, Rh, Ir and NiAl, derived from measurements (three are those of functionals that match molecular beams, one of them RPBE), the mean absolute error was 0.41 eV (46% of the mean size) in rev-vdW-DF2, 0.50 (55%) in r²SCAN+rVV10, 0.35 (39%) in optB88-vdW and 0.16 (18%) in RPBE. On average rev-vdW-DF2 put the 7 from the gas 0.56 eV (77%) too low, the 5 splittings on the surface 0.29 eV (31%) too low and the 3 recombinations 0.28 eV (22%) too high. In rev-vdW-DF2, 29 differences between them of over 0.2 eV (0.87 on average) were 58% off, and 86% had the right sign. So rev-vdW-DF2 missed our pass mark (0.2 eV and 25%, with differences under 50% off and 85% right in sign). RPBE met it. Trends between faces are barely tested. No measured case had a halogen, a precursor or a large ligand, or was on Mo or a silicide.", "In all 26 whole reactions that were checked against tabulated enthalpies (of metal halides, carbonyls and RuO₄), all four methods put the way from the gaseous precursor to the film too far uphill, by a mean 1.6 to 1.9 eV a molecule (47% to 57% of the mean size). Their spread doesn't show this error, and how it's shared among the steps is unknown.", "A random 162 steps were searched again on PET-MAD alone, about three times as hard and from another seed. In rev-vdW-DF2 its top was over 0.1 eV lower (about 14% of a typical barrier) in 24, and that much higher in 11. Only 10 of the lower ones were converged saddles that lead to the products, and those were at most 0.5 eV lower.", "As a test of the program alone, VASP made r²SCAN+rVV10 single points on the same structures for 1099 steps of smaller fragments without spin. Its barriers differed from our DFT code's by a mean 0.004 eV (0.6% of their mean size), and by at most 0.03."], "outcome": "The top is a saddle that was converged on DFT's forces, with a negative curvature along its mode. DFT relaxations from its two sides gave the structures before and after it. Those could stop at 0.05 eV/Å, so either may be a shelf and no true minimum.", "top_above_the_reactants_eV": {"rev-vdW-DF2": 1.97, "r²SCAN+rVV10": 2.07, "optB88-vdW": 1.95, "RPBE": 2.07, "range": "0.12 eV, 6% of their mean size (0.12 eV without RPBE)"}, "reaction_energy_eV": {"rev-vdW-DF2": 0.81, "r²SCAN+rVV10": 0.78, "optB88-vdW": 0.77, "RPBE": 0.88, "range": "0.11 eV, 14% of their mean size (0.04 eV without RPBE)", "signs": "agree"}, "rates": {"about": "By transition-state theory, at kT/h over the highest in free energy of the top and the two sides, with no tunnelling, diffusion or count of equivalent paths. Where two fragments meet, a constant is per site, and is to be multiplied by both coverages. The adsorbate's atoms vibrate harmonically on a rigid slab, with imaginary modes and those under 50 cm⁻¹ raised to that, which understates the entropy of what is loosely bound.", "°C": [200, 300, 400], "forward": {"rev-vdW-DF2_zero_point_change_to_the_top_eV": -0.02, "rev-vdW-DF2_prefactor_over_the_top_at_300_°C_per_s": "1.3e+12", "log10_rate_constant_per_s": {"rev-vdW-DF2": [-8.8, -5.1, -2.5], "r²SCAN+rVV10": [-9.7, -5.9, -3.2], "optB88-vdW": [-8.6, -4.9, -2.4], "RPBE": [-9.8, -6.0, -3.3], "range": [1.2, 1.1, 0.9], "range_without_RPBE": [1.1, 1.0, 0.8]}}, "backward": {"rev-vdW-DF2_zero_point_change_to_the_top_eV": 0.0, "rev-vdW-DF2_prefactor_over_the_top_at_300_°C_per_s": "1.1e+12", "log10_rate_constant_per_s": {"rev-vdW-DF2": [-0.3, 1.9, 3.4], "r²SCAN+rVV10": [-1.6, 0.7, 2.4], "optB88-vdW": [-0.5, 1.7, 3.2], "RPBE": [-0.6, 1.6, 3.1], "range": [1.3, 1.2, 1.0], "range_without_RPBE": [1.3, 1.2, 1.0]}}}, "in_rev-vdW-DF2": {"apart": {"Hf(NH)I4*": "Hf to 4 Hf and 1 N; I to 1 Hf (×3); N to 1 Hf", "HfI4*": "Hf to 4 Hf and 1 N; I to 1 Hf (×4)", "NH*": "N to 1 Hf"}, "along_the_path": {"before": {"eV_against_the_top_on_the_structures_mesh": -1.98, "parting_Hf1–N6_Å": 1.98, "bonded": "Hf to 4 Hf and 1 N; I to 1 Hf (×3); N to 1 Hf"}, "top": {"eV_against_the_top_on_the_structures_mesh": 0.0, "parting_Hf1–N6_Å": 3.14, "bonded": "Hf to 4 Hf and 1 N; I to 1 Hf (×3); N to 2 Hf"}, "after": {"eV_against_the_top_on_the_structures_mesh": -0.19, "parting_Hf1–N6_Å": 4.09, "bonded": "Hf to 4 Hf and 1 N; I to 1 Hf (×4); N to 2 Hf"}}, "at_the_top": {"bonds_to_the_slab_Å": {"Hf1–N(s)": [2.31], "Hf1–Hf(s)": [3.06, 3.3, 3.4, 3.56], "I3–Hf(s)": [2.88], "I4–Hf(s)": [2.92], "I5–Hf(s)": [2.93], "N6–Hf(s)": [2.14, 2.18]}, "own_bonds_Å": {"Hf1–I2": 2.79, "Hf1–I3": 2.96, "Hf1–I4": 2.89, "Hf1–I5": 2.92, "N6–H7": 1.03}, "bader_charge_e": -1.68, "bader_charges_e": {"Hf1": 1.61, "I2": -0.55, "I3": -0.57, "I4": -0.55, "I5": -0.57, "N6": -1.36, "H7": 0.32}, "work_function_eV": {"clean": 2.87, "with_it": 4.55}, "d_band_centre_of_the_bonded_atoms_when_clean_eV": 1.44, "largest_move_of_a_slab_atom_Å": 0.34, "wavenumbers_cm-1": "14 25 32 39 54 68 74 85 98 102 107 119 131 140 166 225 288 492 562 779 3303", "structure_Å": "Hf1 0.00 0.00 2.41; I2 -1.26 0.75 4.77; I3 1.51 2.51 2.85; I4 -1.07 -2.65 2.81; I5 2.59 -1.22 2.95; N6 -3.03 0.39 1.68; H7 -3.24 1.09 2.41; Hf(s) -1.73 0.97 0.08; Hf(s) 1.34 2.00 0.02; Hf(s) 2.43 -1.05 0.03; Hf(s) -0.65 -2.12 -0.03; N(s) 0.34 -0.06 0.12; Hf(s) -4.54 -0.03 0.17"}}, "doubts": ["Some of these results are doubtful; see the notes after them."], "notes_on_the_results": {"doubts": ["On a rigid slab the saddle has no imaginary mode, so its lowest one is left out of the rates."]}, "run_times": ["a search for a fragment's poses with the learned potential PET-MAD (87 atoms): 470 s on 16 vCPUs (AMD EPYC).", "a search for a step's saddles with the learned potential PET-MAD (87 atoms): 655 s on 16 vCPUs (AMD EPYC).", "rev-vdW-DF2 search for a saddle and its ends in our DFT code, with the learned potential PET-MAD choosing the steps (87 atoms): 1,690 s on 16 vCPUs (Intel Xeon).", "rev-vdW-DF2 relaxation of a slab in our DFT code (80 atoms): 41 s on 16 vCPUs (AMD EPYC).", "rev-vdW-DF2 single point on a slab in our DFT code, with a search for lower electronic states, 3 runs (80 to 87 atoms): 50 to 641 s each on 16 vCPUs (AMD EPYC, Intel Xeon).", "r²SCAN+rVV10 single point on a slab in our DFT code, with a search for lower electronic states, 2 runs (80 to 87 atoms): 185 to 388 s each on 16 vCPUs (AMD EPYC, Intel Xeon).", "optB88-vdW single point on a slab in our DFT code, with a search for lower electronic states, 2 runs (80 to 87 atoms): 68 to 160 s each on 16 vCPUs (AMD EPYC, Intel Xeon).", "RPBE single point on a slab in our DFT code, with a search for lower electronic states, 2 runs (80 to 87 atoms): 60 to 137 s each on 16 vCPUs (AMD EPYC, Intel Xeon).", "searches for saddles and their ends with a learned potential, and not DFT (87 atoms): 26 s on one shared H100.", "rev-vdW-DF2 force constants of an adsorbate by finite differences in our DFT code, 2 runs (87 atoms): 415 to 488 s each on 16 vCPUs (AMD EPYC)."]}